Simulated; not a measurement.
{"subject": "Segregation of Cu in place of W to the coincidence interface of tetragonal WSi2(110) with Ta-terminated WC-type TaN(0001)", "series": ["Guests in place of W at the coincidence interface of tetragonal WSi2(110) with Ta-terminated WC-type TaN(0001), in which the guest changes", "Cu in place of W at the interfaces of WSi2 (C11b), in which the other material or the faces that meet changes"], "method": "Plane-wave PAW r²SCAN, at a cutoff of 510 eV, with no spin–orbit coupling, zero-point energy or entropy. The periodic cell has 135 sites and one guest for every 0.71 nm² of the interface, 9.0 Å from its images. Its size is fixed, and its second interface, whose atoms are held, is 13.7 Å away across the WSi2. The learned potential PET-MAD proposed forms at the interface from 45 starts. r²SCAN relaxed 5 of those forms, mostly the likeliest to be lowest. The perfect crystal, in a cell of 81 sites, was searched likewise. Throughout, the perfect crystal included, the guest replaces one W atom. It may prefer another sort of site, which isn't compared here. A guest beside a vacancy wasn't tried, and a large one may lie lower there. Nor was it tried on the sites of the TaN or inside that, where it may lie lower. Relaxations ran to 0.015 eV/Å, looser than the program's default, on 6 k-points with a Gaussian smearing of 0.25 eV. Each energy is a single point on 34 k-points, at a smearing of 0.15 eV, with a search for lower electronic states, extrapolated to no smearing. In those the program solves a few k-points and interpolates to the rest, which isn't its default, and the search's trials take a coarser mesh. The other cells' meshes are about as dense. The other methods are such single points on r²SCAN's lowest structures, scaled to their own volume of WSi2: PBEsol (480 eV, lengths × 0.9988) and RPBE (480 eV, lengths × 1.011). Neighbours are an element's atoms up to 1.25 times as far as its nearest. A segregation energy is a form's energy less that of the guest's lowest form in the perfect crystal, so a negative one means that the interface binds it. The perfect crystal's lowest form was also relaxed in r²SCAN in a cell of 432 sites. That changes its lowest energy by -0.04 eV in r²SCAN, -0.03 eV in PBEsol and -0.04 eV in RPBE, and the segregation energies count from there. Whether the guest would dissolve or precipitate isn't tested.", "known_errors": "In our tests on 6 cases at interfaces, twice the area moved the lowest segregation energy by 0.04 eV on average (8% of the mean size, and at most 0.11 eV), and the change in the work of separation by 0.07 eV on average (8% of the mean size, and at most 0.18 eV). Harder searches on other potentials found a form over 0.05 eV lower, in the bulk or at the interface, in none of 20 random cases, and on the faces in 4 of 20. None of those tests had a compound wire or SiO2. In MoSi2 and WSi2 a defect's energy can converge slowly with the cell's size. So a weak binding's sign may differ at a lower coverage. ", "lab_check": "Too few measurements could be compared to pass or fail our segregation energies at interfaces. Against the only one, a loosely measured enthalpy at Al's interface with Al₂O₃, r²SCAN bound the guest too weakly, by 57% of the measured size.", "clean_interface": {"method": "r²SCAN", "surface_cells_of_wire_and_partner": [4, 9], "angle_between_their_shortest_lattice_vectors_deg": 0.2, "wire_strain_percent": 0, "partner_principal_strains_percent": [3.1, 2.3], "wire_thickness_A": 13.7, "partner_thickness_A": 11.0, "wire_atoms_in_a_full_layer": 12, "wire_atoms_added_at_the_interface": 0, "wires_outer_layers": [{"atoms": 12, "spacing_from_the_partners_first_layer_A": 2.37}], "pairs_across_the_interface": {"Si-N": {"shortest_A": 3.71}, "Si-Ta": {"shortest_A": 2.53, "within_3.37_A": {"pairs_per_nm2": 26.8, "mean_A": 2.85}}, "W-N": {"shortest_A": 3.86}, "W-Ta": {"shortest_A": 2.58, "within_3.98_A": {"pairs_per_nm2": 24.0, "mean_A": 3.27}}}, "work_of_separation_J_m2": 4.76, "work_of_parting_one_layer_within_the_wire_J_m2": 4.04, "found_by": "learned potentials' searches over translations and the number of the wire's formula units, with the lowest forms relaxed in r²SCAN. The orientation and termination were chosen, and the interface was kept sharp."}, "in_the_perfect_crystal": [{"form": "in place of W", "r²SCAN": {"site_without_the_guest": {"neighbours": "10 Si at a mean 2.61 Å and 4 W at a mean 3.21 Å", "Voronoi_volume_A3": 13.4}, "guest_to_neighbours_A": {"Si": [2.61, 2.62, 2.62, 2.62, 2.62, 2.62, 2.62, 2.62, 2.63, 2.63], "W": [3.23, 3.23, 3.24, 3.24]}, "guest_Voronoi_volume_A3": 13.5, "largest_move_of_the_host_A": 0.02, "guest_Bader_charge_e": 0.06, "guest_Hirshfeld_moment_muB": 0.0}, "PBEsol": {"guest_Hirshfeld_moment_muB": 0.0}, "RPBE": {"guest_Hirshfeld_moment_muB": 0.0}}], "at_the_interface": [{"form": "in place of W, 1.2 Å from the plane (the roomiest site)", "such_places_per_nm2": 1.41, "r²SCAN": {"site_without_the_guest": {"neighbours": "8 Si at a mean 2.63 Å, 1 Ta at a mean 2.58 Å and 2 W at a mean 3.19 Å", "Voronoi_volume_A3": 14.4}, "guest_off_that_site_A": 0.48, "guest_to_neighbours_A": {"Si": [2.31, 2.32, 2.63, 2.65, 2.65, 2.66, 2.75, 2.77], "Ta": [2.66], "W": [2.91, 2.96]}, "guest_Voronoi_volume_A3": 13.3, "largest_move_of_the_host_A": 0.32, "guest_Bader_charge_e": -0.49, "guest_Hirshfeld_moment_muB": 0.0, "segregation_energy_eV": -2.44}, "PBEsol": {"guest_Hirshfeld_moment_muB": 0.0}, "RPBE": {"guest_Hirshfeld_moment_muB": 0.0}}, {"form": "in place of W, 1.2 Å from the plane", "such_places_per_nm2": 1.41, "r²SCAN": {"site_without_the_guest": {"neighbours": "8 Si at a mean 2.61 Å, 2 Ta at a mean 2.86 Å and 2 W at a mean 3.21 Å", "Voronoi_volume_A3": 14.3}, "guest_to_neighbours_A": {"Si": [2.45, 2.52, 2.54, 2.56, 2.59, 2.66, 2.66, 2.89], "Ta": [2.81, 3.05, 3.4], "W": [3.1, 3.1]}, "guest_Voronoi_volume_A3": 14.2, "largest_move_of_the_host_A": 0.19, "guest_Bader_charge_e": -0.16, "guest_Hirshfeld_moment_muB": 0.0, "segregation_energy_eV": -1.05}}, {"form": "in place of W, 1.2 Å from the plane", "such_places_per_nm2": 1.41, "r²SCAN": {"site_without_the_guest": {"neighbours": "8 Si at a mean 2.62 Å, 3 Ta at a mean 3.01 Å and 2 W at a mean 3.21 Å", "Voronoi_volume_A3": 14.3}, "guest_to_neighbours_A": {"Si": [2.45, 2.48, 2.5, 2.58, 2.64, 2.66, 2.76, 2.87], "Ta": [2.88, 2.88, 3.18], "W": [3.1, 3.22]}, "guest_Voronoi_volume_A3": 14.1, "largest_move_of_the_host_A": 0.18, "guest_Bader_charge_e": -0.19, "guest_Hirshfeld_moment_muB": 0.0, "segregation_energy_eV": -1.0}}, {"form": "in place of W, 1.2 Å from the plane", "such_places_per_nm2": 1.41, "r²SCAN": {"site_without_the_guest": {"neighbours": "8 Si at a mean 2.59 Å, 3 Ta at a mean 3.07 Å and 2 W at a mean 3.19 Å", "Voronoi_volume_A3": 14.2}, "guest_to_neighbours_A": {"Si": [2.44, 2.47, 2.48, 2.52, 2.52, 2.63, 2.64, 2.87], "Ta": [2.92, 3.09, 3.33], "W": [3.0, 3.15]}, "guest_Voronoi_volume_A3": 13.8, "largest_move_of_the_host_A": 0.23, "guest_Bader_charge_e": -0.16, "guest_Hirshfeld_moment_muB": 0.0, "segregation_energy_eV": -0.51}}, {"form": "in place of W, 3.5 Å from the plane (the tightest site)", "such_places_per_nm2": 1.41, "r²SCAN": {"site_without_the_guest": {"neighbours": "10 Si at a mean 2.60 Å and 4 W at a mean 3.21 Å", "Voronoi_volume_A3": 13.3}, "guest_to_neighbours_A": {"Si": [2.42, 2.43, 2.53, 2.6, 2.62, 2.63, 2.63, 2.66, 2.66, 2.98], "W": [3.0, 3.02, 3.39, 3.47]}, "guest_Voronoi_volume_A3": 13.2, "largest_move_of_the_host_A": 0.17, "guest_Bader_charge_e": -0.02, "guest_Hirshfeld_moment_muB": 0.0, "segregation_energy_eV": -0.17}}], "lowest_form": {"segregation_energy_eV": {"r²SCAN": -2.44, "PBEsol": -2.31, "RPBE": -2.1}, "agreement": "The methods agree on the sign. In r²SCAN, PBEsol and RPBE the interface binds the guest. They span 0.34 eV, or 14% of the largest."}, "cohesion": {"method": "The cell is parted between its two materials by 13 Å of vacuum, with a dipole correction, and relaxed. The change in the work of separation is the guest's energy on the faces less that in its lowest form at the interface (Rice and Wang's measure), so a positive one strengthens it and a negative one embrittles it. This is ideal brittle parting, with no plasticity, and it matters only as far as the guest gathers there. r²SCAN relaxed 2 of the potential's forms on the faces. The two materials stay joined at the cell's second interface.", "lab_check": "This sort missed its lab check, of the sign of a guest's effect on adhesion. With the guest in the lowest form that counted on either face, r²SCAN (in some cases r²SCAN+rVV10) had the right sign in 12 of 13 cases where it lowers a measured adhesion, and in 6 of 11 where it raises one (3 of 11 before we found values on oxides' faces unsound, and stopped counting them). With the guest kept on the wire's face those were 9 of 13 and 9 of 11. Most of the measurements are loose, and a bare face can be far more reactive than a real one.", "doubts": ["Some of these results are doubtful; see the notes after them."], "with_the_guest_on_the_face_of_the_wire": {"form": "in place of W, 0.3 Å beneath the outermost plane of the face of WSi2, though open to the vacuum", "r²SCAN": {"site_without_the_guest": {"neighbours": "8 Si at a mean 2.58 Å and 2 W at a mean 3.15 Å"}, "guest_to_neighbours_A": {"Si": [2.41, 2.41, 2.66, 2.66, 2.66, 2.66, 2.66, 2.66], "W": [3.01, 3.01]}, "largest_move_of_the_host_A": 0.08, "guest_Bader_charge_e": -0.19, "guest_Hirshfeld_moment_muB": 0.0, "change_in_work_function_eV": 0.15, "segregation_energy_eV": -3.19}, "PBEsol": {"guest_Hirshfeld_moment_muB": 0.0}, "RPBE": {"guest_Hirshfeld_moment_muB": 0.0}, "change_in_work_of_separation_eV_per_guest": {"r²SCAN": -0.74, "PBEsol": -0.71, "RPBE": -0.7}, "at_this_coverage": {"r²SCAN": {"J_m2": -0.17, "percent_of_the_clean_work": -3.5}}, "agreement": "The methods agree on the sign. In r²SCAN, PBEsol and RPBE it lowers the work of separation of the interface. They span 0.04 eV, or 5% of the largest."}, "with_the_guest_on_the_face_of_the_other_material": {"form": "1.9 Å beyond the outermost plane of the face of TaN, with one W site left empty on the other face", "r²SCAN": {"site_without_the_guest": {"neighbours": "8 Si at a mean 2.58 Å and 2 W at a mean 3.15 Å"}, "guest_to_neighbours_A": {"Ta": [2.57, 2.57, 2.58]}, "largest_move_of_the_host_A": 0.09, "guest_Bader_charge_e": -0.58, "guest_Hirshfeld_moment_muB": 0.08, "change_in_work_function_eV": -0.36, "segregation_energy_eV": -2.07}, "PBEsol": {"guest_Hirshfeld_moment_muB": 0.0}, "RPBE": {"guest_Hirshfeld_moment_muB": 0.0}, "change_in_work_of_separation_eV_per_guest": {"r²SCAN": 0.37, "PBEsol": 0.48, "RPBE": 0.08}, "at_this_coverage": {"r²SCAN": {"J_m2": 0.08, "percent_of_the_clean_work": 1.8}}, "agreement": "The methods agree on the sign. In r²SCAN, PBEsol and RPBE it raises the work of this parting, which isn't the easiest. They span 0.40 eV, or 83% of the largest."}, "notes_on_the_results": {"doubts": ["In r²SCAN, on the faces, the cell without the guest is magnetic, which may be an artefact.", "The clean WSi2 parts more easily within itself, so this isn't where the joint would break, and its own atoms may also gain by staying on the other face."]}}, "structure": {"about": "The lowest form at the interface, relaxed in r²SCAN, in Å, from the guest outwards. The interface is normal to z.", "cell": [[9.029, 0.0, 0.0], [4.46, 7.851, 0.0], [-0.123, 0.212, 24.719]], "atoms": "Cu 0.00 0.00 0.00; Si -1.11 -0.61 -1.93; Si 1.14 0.70 -1.90; Si 2.22 1.27 0.60; Si -2.23 -1.31 0.58; Si 0.06 -2.58 0.58; Si -2.23 1.33 0.58; Ta 0.02 -0.06 2.66; Si 2.32 -1.37 0.57; Si -0.04 2.71 0.57; W 1.15 -1.91 -1.87; W -1.12 2.00 -1.87; Si -1.09 -3.22 -1.83; Si -3.37 0.69 -1.84; Si 3.40 -0.60 -1.85; Si 1.13 3.31 -1.85; Ta 1.46 2.56 2.81; Ta -1.49 2.54 2.81; Ta 3.00 -0.07 2.81; Ta -3.01 -0.06 2.81; Ta 1.53 -2.64 2.81; W 0.02 0.08 -4.15; Ta -1.50 -2.67 2.82; W -3.33 -1.90 -1.87; W 3.36 1.99 -1.86; W -4.50 0.02 0.40; N -1.50 0.79 4.22; W 2.26 3.93 0.41; N 1.48 0.79 4.23; N 0.01 -1.81 4.22; Si 0.05 -2.54 -4.13; Si 2.28 -1.24 -4.14; Si -2.24 -1.24 -4.17; Si -2.24 1.39 -4.14; Si -0.01 2.69 -4.14; Si 2.27 1.39 -4.17; Si -4.51 -2.61 0.17; Si 4.53 2.65 0.19; N -0.02 3.41 4.23; N -3.00 -1.82 4.23; N 3.03 -1.82 4.23; Ta 0.00 -0.09 5.62; Ta 4.49 2.56 2.70; Ta -4.46 -2.66 2.69; W -2.21 -3.85 -4.13; W 2.30 -3.85 -4.15; W 4.54 0.08 -4.14; N 2.98 3.41 4.22; N 4.51 0.79 4.22; Ta -1.53 2.52 5.63; Ta 1.48 2.52 5.65; Ta 3.00 -0.09 5.65; Ta -3.01 -0.09 5.64; Ta 1.52 -2.71 5.64; Ta -1.49 -2.71 5.65; Si -1.09 -0.54 -6.44; Si 1.14 0.76 -6.43; Si -4.46 -2.53 -4.14; Si 4.50 2.68 -4.14; W 1.17 -1.86 -6.40; Si -5.63 -3.24 -1.92; Si 5.66 3.33 -1.90; W -1.12 2.07 -6.42; Si -1.10 -3.17 -6.41; N -1.51 0.76 7.06; N 1.49 0.76 7.08; Si -3.37 0.76 -6.41; Si 3.43 -0.54 -6.41; N 0.00 -1.85 7.08; Si 1.13 3.38 -6.41; W -3.35 -1.85 -6.42; W 3.40 2.07 -6.42; Ta 4.49 2.53 5.62; Ta -4.50 -2.71 5.63; W -6.74 -3.92 0.37; N -0.03 3.38 7.07; N 3.02 -1.85 7.07; N -3.01 -1.86 7.08; N 5.99 3.41 4.21; N 2.98 3.38 7.08; N 4.50 0.76 7.07; Ta -0.01 -0.13 8.51; W 0.03 0.13 -8.68; Ta -1.54 2.49 8.47; Si 0.07 -2.47 -8.64; Ta 1.47 2.49 8.52; Si 2.27 -1.19 -8.64; Ta -3.02 -0.13 8.50; Ta 3.00 -0.13 8.52; Ta 1.51 -2.74 8.49; Si -2.23 -1.16 -8.71; Ta -1.50 -2.74 8.53; Si -5.61 -3.18 -6.43; Si 2.28 1.46 -8.71; Si 0.01 2.75 -8.71; Si -2.22 1.45 -8.74; Si 5.66 3.38 -6.43; W -2.21 -3.79 -8.67; W 2.32 -3.79 -8.70; W 4.55 0.15 -8.68; N 5.98 3.38 7.05; Ta 4.47 2.49 8.48; Ta -4.51 -2.75 8.51; N -1.52 0.74 9.91; N 1.50 0.73 9.93; Si -4.48 -2.48 -8.71; N 0.00 -1.89 9.95; Si 4.53 2.76 -8.72; N -0.05 3.32 9.91; N 3.03 -1.89 9.92; N -3.02 -1.89 9.96; N 2.96 3.33 9.95; N 4.50 0.71 9.91; Si -1.12 -0.53 -11.03; W 1.13 -1.80 -10.93; Si 1.21 0.75 -11.05; W -0.99 2.08 -10.94; Si -1.04 -3.11 -10.75; Si 3.39 -0.51 -10.74; Ta 0.02 -0.07 11.38; W -3.39 -1.77 -10.95; Si -3.40 0.89 -11.09; Si 1.17 3.53 -11.04; Ta -1.66 2.54 11.26; W 3.39 2.17 -10.96; Ta 1.42 2.39 11.41; Ta -2.98 -0.18 11.36; Ta 1.54 -2.74 11.33; Ta 3.05 -0.14 11.45; Ta -1.49 -2.80 11.46; N 5.93 3.37 9.84; Ta 4.47 2.44 11.30; Ta -4.50 -2.82 11.38; Si -5.68 -3.07 -11.06; Si 5.70 3.41 -11.20"}, "run_times": ["relaxations with the learned potential PET-MAD, which propose the guest's sites, 3 runs (81 to 135 atoms): 75 to 194 s each on 16 vCPUs (AMD EPYC).", "r²SCAN relaxation, 10 runs (81 to 135 atoms): 79 to 1,469 s each on 8 vCPUs (AMD EPYC, AMD EPYC 9755, Intel Xeon).", "r²SCAN single point, with a search for lower electronic states, in the DFT code, 4 runs (81 atoms): 228 to 464 s each on 8 vCPUs (AMD EPYC).", "PBEsol stresses of the perfect crystal, for its lattice, in the DFT code (3 atoms): 22 s on 16 vCPUs (AMD EPYC).", "PBEsol single point, with a search for lower electronic states, in the DFT code, 4 runs (81 atoms): 102 to 263 s each on 8 vCPUs (AMD EPYC, Intel Xeon).", "RPBE stresses of the perfect crystal, for its lattice, in the DFT code (3 atoms): 25 s on 16 vCPUs (AMD EPYC).", "RPBE single point, with a search for lower electronic states, in the DFT code, 4 runs (81 atoms): 125 to 335 s each on 8 vCPUs (AMD EPYC, Intel Xeon Platinum 8259CL).", "r²SCAN single point, with a search for lower electronic states, in the DFT code, 6 runs (135 atoms): 546 to 1,347 s each on 16 vCPUs (AMD EPYC, AMD EPYC 9755, Intel Xeon).", "PBEsol single point, with a search for lower electronic states, in the DFT code, 5 runs (135 to 432 atoms): 25 to 85 s each on one H100.", "PBEsol single point, with a search for lower electronic states, in the DFT code, 2 runs (135 atoms): 25 to 65 s each on one H200.", "RPBE single point, with a search for lower electronic states, in the DFT code, 5 runs (135 to 432 atoms): 37 to 81 s each on one H100.", "RPBE single point, with a search for lower electronic states, in the DFT code, 2 runs (135 atoms): 36 to 62 s each on one H200.", "r²SCAN relaxation, in which at least one calculation stopped for want of memory, 4 runs: 762 to 1,735 s each on 8 vCPUs (AMD EPYC, AMD EPYC 9755, Intel Xeon).", "r²SCAN relaxation (135 atoms): 15 s on one H200.", "r²SCAN relaxation, 4 runs (135 to 432 atoms): 16 to 26 s each on one H100.", "r²SCAN single point, with a search for lower electronic states, in the DFT code (135 atoms): 140 s on one H200.", "r²SCAN single point, with a search for lower electronic states, in the DFT code, 4 runs (135 to 432 atoms): 64 to 205 s each on one H100."]}